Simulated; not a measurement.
{"material": "ScSn₂ on 3C-SiC(001)", "family": "contacts to silicon carbide", "design": {"semiconductor": "3C-SiC", "face": "(001)", "contact": "ScSn2"}, "name": "ScSn₂ on 3C-SiC(001)", "semiconductor": "3C-SiC", "semiconductor_face": "(001)", "contact": "ScSn2", "contact_structure": "relaxed from COD 2003934", "contact_space_group": "I4_1/amd", "spin": "none, so any magnetic order is left out", "terminating_element": null, "segregated_element": null, "method": "Periodic cells of alternating semiconductor and contact, each with two interfaces and its own orientation of the contact, which takes the strain. The learned potential PET-MAD chose each cell's endings and arrangement. Our DFT code then relaxed all but the semiconductor's middle in r²SCAN (PAW, 480 eV). A barrier joins r²SCAN's Fermi level to the bulk's HSE06 band edges through the electrostatic potential in that middle, with spin–orbit coupling in the valence edge. It and the interface energy are means of the cell's two interfaces. The interface energy is against the bulk semiconductor and the strained contact, whose strain energy is the learned potential's, at the chemical potentials given, which are in the middle of any range that is left free, and against the pure element for any added atoms. That with no reservoir has each cell at the potentials that favour it least, of those that the two crystals allow. A relaxation has settled once its forces are under 0.12 eV/Å and the next step promises under 0.03 eV, or once they are under 0.35 eV/Å and two steps have gained under 0.03 eV.", "check_against_measurements": {"summary": "This method failed its comparison with measurements on such contacts. Against 8 published barriers of cleanly laid or reacted contacts on bare 6H-SiC, it was 0.39 eV off (root mean square), and 0.18 eV too high on average. Seven more, on oxygen-covered 3C-SiC, were 0.71 eV too low. Over all 15, the difference between two contacts was 0.51 eV off, which is worse than the 0.41 eV of predicting none, and had the right sign in only 12 of 23 pairs that differ by 0.2 eV or more. Most compounds, and interface energies, are unchecked. The calculated gaps are 0.11 to 0.14 eV under the measured ones in Hara's thesis (Kyoto University). So these values are this method's, and aren't known to be a real contact's.", "properties": {}}, "notes": ["with one cell, the barrier is that of the arrangement found, and another search could give a different one", "every interface is clean and at 0 K; the search lets the outer 3 to 4 Å of each crystal mix, which for a reactive metal can take up most or all of the contact, as that may be only 11 Å thick", "the search is short and can miss the lowest arrangement, and the barriers have no image lowering or band bending", "the k-mesh is shifted to leave out the zone's centre, so states at a band's very edge aren't sampled; a negative barrier means that the Fermi level lies in the band, and its size is rough", "VASP supplied the band edges' small steps from the k-mesh to the true extrema, and the spin–orbit shift"], "electron_barrier_eV": 0.39, "hole_barrier_eV": 1.83, "hse06_band_gap_eV": 2.22, "interface_energy_J_per_m2": 1.42, "interface_energy_with_no_reservoir_J_per_m2": 1.72, "values_are": "means over the cells", "cells_without_a_result": 0, "barrier_standard_error_eV": 0.27, "barrier_standard_error_is": "from the 0.27 eV by which such a contact's cells usually scatter", "chemical_potentials_against_the_elements_eV": {"Si": -0.36, "C": -0.36, "Sc": -0.85, "Sn": -0.43}, "cells": [{"contact_face": "(001)", "contact_strains_percent": [2.7, 2.7], "area_angstrom2": 37.9, "formula": "C36Sc8Si40Sn16", "electron_barrier_eV": 0.39, "hole_barrier_eV": 1.83, "interface_energy_J_per_m2": 1.42, "k_mesh": [4, 4, 1], "largest_force_eV_per_angstrom": 0.114, "relaxation_settled": true, "thickest_mixed_layer_angstrom": 0.0, "contact_atoms": 24, "contact_atoms_over_3.6_angstrom_from_the_semiconductors": 16, "structure_from_the_learned_potential": {"lattice_angstrom": [[6.157, 0.0, 0.0], [0.0, 6.157, 0.0], [1.557, -1.561, 37.17]], "species": ["Sn", "Sn", "Sn", "Sn", "Sc", "Sc", "Sn", "Sn", "Si", "Si", "Si", "Si", "C", "C", "C", "C", "Si", "Si", "Si", "Si", "C", "C", "C", "C", "Si", "Si", "Si", "Si", "C", "C", "C", "C", "Si", "Si", "Si", "Si", "C", "C", "C", "C", "Si", "Si", "Si", "Si", "C", "C", "C", "C", "Si", "Si", "Si", "Si", "C", "C", "C", "C", "Si", "Si", "Si", "Si", "C", "C", "C", "C", "Si", "Si", "Si", "Si", "C", "C", "C", "C", "Si", "Si", "Si", "Si", "C", "C", "C", "C", "Si", "Si", "Si", "Si", "Sn", "Sn", "Sc", "Sc", "Sn", "Sn", "Sn", "Sn", "Sc", "Sc", "Sn", "Sn", "Sn", "Sn", "Sc", "Sc"], "cartesian_positions_angstrom": [[1.54, 6.17, -15.29], [4.618, 3.091, -15.29], [4.62, 6.167, -15.275], [1.542, 3.089, -15.275], [6.154, 4.629, -12.946], [3.075, 1.55, -12.946], [3.075, 4.626, -12.396], [6.154, 1.547, -12.396], [4.863, 4.622, -10.342], [1.784, 1.544, -10.342], [1.295, 4.622, -10.342], [4.374, 1.545, -10.342], [4.616, 3.084, -9.266], [1.538, 6.162, -9.268], [1.539, 3.082, -9.266], [4.617, 6.161, -9.267], [3.078, 3.102, -8.172], [-0.0, 0.024, -8.173], [-0.0, 3.065, -8.172], [3.078, 6.144, -8.173], [-0.001, 4.623, -7.095], [3.078, 1.543, -7.094], [3.078, 4.623, -7.073], [6.156, 1.544, -7.074], [4.621, 4.62, -5.989], [1.542, 1.542, -5.989], [1.535, 4.62, -5.99], [4.614, 1.542, -5.99], [1.539, 0.002, -4.902], [1.539, 3.081, -4.902], [4.617, 0.002, -4.902], [4.617, 3.08, -4.902], [3.079, 3.079, -3.81], [3.079, 0.0, -3.81], [6.157, 3.079, -3.81], [6.157, 0.0, -3.81], [3.079, 4.618, -2.721], [3.079, 1.539, -2.721], [6.157, 4.618, -2.721], [6.157, 1.539, -2.721], [4.618, 1.539, -1.633], [4.618, 4.618, -1.633], [1.539, 1.539, -1.633], [1.539, 4.618, -1.633], [4.618, 3.079, -0.544], [4.618, 0.0, -0.544], [1.539, 3.079, -0.544], [1.539, 0.0, -0.544], [0.0, 0.0, 0.544], [0.0, 3.079, 0.544], [3.079, 0.0, 0.544], [3.079, 3.079, 0.544], [0.0, 1.539, 1.633], [0.0, 4.618, 1.633], [3.079, 1.539, 1.633], [3.079, 4.618, 1.633], [1.539, 4.618, 2.721], [1.539, 1.539, 2.721], [4.618, 4.618, 2.721], [4.618, 1.539, 2.721], [1.539, 0.0, 3.81], [1.539, 3.079, 3.81], [4.618, 0.0, 3.81], [4.618, 3.079, 3.81], [3.079, 3.08, 4.898], [3.079, -0.007, 4.898], [6.157, 3.073, 4.898], [6.158, 0.0, 4.898], [3.079, 1.536, 5.981], [0.0, 4.615, 5.982], [0.0, 1.536, 6.001], [3.079, 4.614, 6.003], [4.6, 1.535, 7.08], [1.521, 4.613, 7.081], [4.637, 4.614, 7.081], [1.558, 1.534, 7.08], [4.617, 3.074, 8.174], [1.541, 6.152, 8.174], [4.619, 6.154, 8.174], [1.54, 3.073, 8.174], [6.157, 2.829, 9.245], [3.08, 5.908, 9.246], [3.079, 3.32, 9.249], [6.159, 0.242, 9.248], [0.005, 4.615, 11.3], [3.083, 1.536, 11.3], [0.008, 1.536, 11.856], [3.086, 4.615, 11.856], [4.63, 3.066, 14.18], [1.551, 6.145, 14.18], [4.63, 6.145, 14.21], [1.552, 3.067, 14.21], [3.089, 1.524, 16.564], [0.01, 4.602, 16.564], [3.087, 4.602, 17.013], [0.008, 1.523, 17.013], [1.546, 3.064, 19.071], [4.625, 6.143, 19.071], [4.625, 3.065, 19.514], [1.546, 6.144, 19.514]]}, "structure_relaxed_in_r2scan": {"lattice_angstrom": [[6.157, 0.0, 0.0], [0.0, 6.157, 0.0], [1.547, -1.556, 37.112]], "species": ["Sn", "Sn", "Sn", "Sn", "Sc", "Sc", "Sn", "Sn", "Si", "Si", "Si", "Si", "C", "C", "C", "C", "Si", "Si", "Si", "Si", "C", "C", "C", "C", "Si", "Si", "Si", "Si", "C", "C", "C", "C", "Si", "Si", "Si", "Si", "C", "C", "C", "C", "Si", "Si", "Si", "Si", "C", "C", "C", "C", "Si", "Si", "Si", "Si", "C", "C", "C", "C", "Si", "Si", "Si", "Si", "C", "C", "C", "C", "Si", "Si", "Si", "Si", "C", "C", "C", "C", "Si", "Si", "Si", "Si", "C", "C", "C", "C", "Si", "Si", "Si", "Si", "Sn", "Sn", "Sc", "Sc", "Sn", "Sn", "Sn", "Sn", "Sc", "Sc", "Sn", "Sn", "Sn", "Sn", "Sc", "Sc"], "cartesian_positions_angstrom": [[1.537, 6.164, -15.263], [4.616, 3.085, -15.263], [4.615, 6.164, -15.307], [1.536, 3.086, -15.307], [6.155, 4.624, -13.002], [3.077, 1.545, -13.002], [3.078, 4.623, -12.364], [6.156, 1.544, -12.364], [4.846, 4.62, -10.353], [1.767, 1.541, -10.353], [1.312, 4.622, -10.353], [4.39, 1.543, -10.353], [4.618, 3.081, -9.272], [1.539, 6.16, -9.272], [1.539, 3.081, -9.273], [4.618, 6.16, -9.273], [3.079, 3.105, -8.179], [0.0, 0.027, -8.179], [0.0, 3.056, -8.18], [3.079, 6.135, -8.18], [0.0, 4.62, -7.101], [3.079, 1.541, -7.101], [3.078, 4.62, -7.07], [6.157, 1.541, -7.07], [4.623, 4.619, -5.993], [1.544, 1.54, -5.993], [1.534, 4.619, -5.993], [4.613, 1.541, -5.993], [1.539, 0.001, -4.9], [1.539, 3.08, -4.901], [4.618, 0.001, -4.901], [4.618, 3.08, -4.9], [3.079, 3.079, -3.81], [3.079, 0.0, -3.81], [6.157, 3.079, -3.81], [6.157, 0.0, -3.81], [3.079, 4.618, -2.721], [3.079, 1.539, -2.721], [6.157, 4.618, -2.721], [6.157, 1.539, -2.721], [4.618, 1.539, -1.633], [4.618, 4.618, -1.633], [1.539, 1.539, -1.633], [1.539, 4.618, -1.633], [4.618, 3.079, -0.544], [4.618, 0.0, -0.544], [1.539, 3.079, -0.544], [1.539, 0.0, -0.544], [0.0, 0.0, 0.544], [0.0, 3.079, 0.544], [3.079, 0.0, 0.544], [3.079, 3.079, 0.544], [0.0, 1.539, 1.633], [0.0, 4.618, 1.633], [3.079, 1.539, 1.633], [3.079, 4.618, 1.633], [1.539, 4.618, 2.721], [1.539, 1.539, 2.721], [4.618, 4.618, 2.721], [4.618, 1.539, 2.721], [1.539, 0.0, 3.81], [1.539, 3.079, 3.81], [4.618, 0.0, 3.81], [4.618, 3.079, 3.81], [3.079, 3.083, 4.902], [3.079, -0.006, 4.902], [6.157, 3.073, 4.902], [6.157, 0.004, 4.903], [3.079, 1.538, 5.98], [0.0, 4.617, 5.98], [0.001, 1.538, 6.011], [3.08, 4.617, 6.01], [4.594, 1.538, 7.089], [1.515, 4.617, 7.089], [4.643, 4.616, 7.09], [1.565, 1.538, 7.09], [4.619, 3.076, 8.183], [1.539, 6.155, 8.183], [4.618, 6.155, 8.182], [1.54, 3.077, 8.182], [6.159, 2.848, 9.264], [3.08, 5.926, 9.263], [3.078, 3.305, 9.264], [6.157, 0.226, 9.264], [0.003, 4.614, 11.275], [3.081, 1.536, 11.275], [0.003, 1.534, 11.916], [3.082, 4.613, 11.916], [4.626, 3.072, 14.228], [1.547, 6.15, 14.228], [4.626, 6.149, 14.176], [1.548, 3.07, 14.176], [3.086, 1.529, 16.49], [0.007, 4.608, 16.49], [3.085, 4.607, 16.994], [0.007, 1.529, 16.994], [1.547, 3.067, 19.041], [4.625, 6.145, 19.041], [4.626, 3.066, 19.543], [1.548, 6.145, 19.543]]}}], "notes_on_the_results": {"notes": ["the search could add or remove atoms at the chemical potentials given, as if from a reservoir, and the interface energy includes what that gained; had the two crystals been their only source, with pure elements left over, the same cells would give 1.72 J/m², or less if those elements reacted in turn"]}, "run_times": ["structure search with the learned potential PET-MAD (100 atoms): 440 s on 16 vCPUs (AMD EPYC).", "r²SCAN relaxation in our DFT code (100 atoms): 43 s on 16 vCPUs (Intel Xeon).", "r²SCAN single point in our DFT code (100 atoms): 181 s on 16 vCPUs (Intel Xeon)."]}